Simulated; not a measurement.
{"formula": "RbZnIF2", "space_group": "Cmcm", "property": "Bader charges", "method": {"name": "r²SCAN+rVV10, with Bader's analysis of the density", "program": "our DFT code", "known_error": "In our tests on over 100 crystals, our DFT code's and VASP's mean charges of an element differed by 0.01 e in the median, and by about 0.3 e at most, in perchlorates, where our DFT code's match a calculation with all the electrons."}, "notes": ["A Bader charge is not an oxidation state: in a salt it's usually smaller, and in an alloy it also counts how the atoms share the space.", "Our own script averages the atoms' charges, and gives any maximum of the density on a bond between two like atoms of a non-metal or metalloid to those atoms.", "The values leave out spin–orbit coupling.", "The remaining notes are on the crystal's structure and ground state.", "The gap of a halide in r²SCAN+rVV10 is typically 25 to 35% too narrow, by our tests.", "With spin–orbit coupling a gap in r²SCAN+rVV10 is usually too narrow, so it needn't be nearer the real one than the gap without."], "structure": {"cell": {"a": 6.7, "b": 13.595, "c": 5.688}, "sites": [["Rb", "4c", 0, 0.1081, 0.25], ["Zn", "4c", 0, 0.5396, 0.25], ["I", "4c", 0, 0.7291, 0.25], ["F", "8e", 0.3041, 0, 0]], "relaxed_in": "r²SCAN+rVV10", "starting_structure": "a calculated one from the Alexandria database"}, "values": {"mean_charges_e": {"Rb": 0.87, "Zn": 1.32, "I": -0.61, "F": -0.79}, "mean_basin_volumes_Å3": {"Rb": 27.1, "Zn": 10.8, "I": 53.9, "F": 16.6}}, "ground_state": {"method": "r²SCAN+rVV10", "program": "our DFT code", "energy_above_hull_meV_per_atom": 82, "magnetic_order": "none"}, "notes_on_the_results": {"notes": ["The basins leave out 3% of the cell, where the density is under 0.001 electrons per bohr³."]}, "run_times": {"this_property": ["Our DFT code, r²SCAN+rVV10 single point with Bader charges (10 atoms, 160 k-points): 27 s on 4 vCPUs (Intel Xeon)."]}}